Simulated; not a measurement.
{"property": "adsorption energy", "adsorbate": "Sn(NMe2)4", "adsorbate_name": "tetrakis(dimethylamido)tin", "adsorbate_formula": "C8H24N4Sn", "surface": "bare θ-TaN(0001), ending in Ta", "series": ["Adsorption of the compounds M(NMe2)4 on bare θ-TaN(0001), ending in Ta, changing the central atom M"], "definition": "The energy of the slab with one adsorbate, less those of the relaxed clean slab and the free adsorbate, so that a negative one means binding. It has no zero-point, thermal or spin–orbit term.", "method": "Plane-wave PAW DFT, with a dipole correction and Gaussian smearing of 0.2 eV, extrapolated to none. r²SCAN+rVV10 relaxed the slabs at a cutoff of 570 eV with a shifted 2×2 mesh, and their energies are single points with a shifted 3×3 mesh. rev-vdW-DF2 and vdW-DF2 each relaxed the lowest structure and its references again, with no search of its own (so a looser form may be lower in it) and with the slab scaled to its own lattice, at 510 eV (570 for vdW-DF2). The free adsorbate is in a box, at Γ with 0.01 eV of smearing, relaxed from a conformer that the learned potential OrbMol chose. The DFT code's cutoffs are the middle of a smooth edge, and its single points have its search for lower electronic states. The slab's runs have no spin.", "slab": "The slab was cut from the bulk crystal, with 7 atomic layers, and Ta outermost on both sides. The lowest 3 are held at the bulk's places. Its cell has 48 Ta and 36 N, and one adsorbate on one side, which is 1.12 per nm².", "search": "The learned potential PET-MAD with D3 and another learned potential proposed poses from 240 starts and 48 further moves. DFT took a few steps in 15 trials, and went on to relax 5. The search was for the whole molecule, and didn't look for its reactions, whose products may lie much lower. Starts were put in contact, so a barrier may lie between the gas and a structure here.", "known_errors": "Against 5 measured energies of small molecules on RuO₂, IrO₂ and TiN, r²SCAN+rVV10 failed our check. It missed them by 0.47 eV on average (41% of their mean), mostly binding too strongly. The other methods' errors in the energies were 31% in rev-vdW-DF2, 17% in vdW-DF2 and 36% in RPBE. None of those adsorbates had Sn. Against the RPA on its own structures, on Cu, Ru, Mo and TiN, r²SCAN+rVV10 bound molecules more strongly by 0.42 eV on average (44%, in 38 cases), and atoms and radicals by 0.45 eV (12%, in 17). rev-vdW-DF2 did so by 21% and 13%. In 70 random cases, two searches that were at least as thorough as this one differed by over 0.05 eV in five (by up to 1.2 eV, or about 50%), and in a sixth only one of them found a minimum with the molecule whole. So a lower structure is missed in a few per cent or more. In 25 cases, 1.3 to 2 times the area moved the energy by 0.02 eV on average (1%), and 0.19 at most. On ten metallic faces two more held layers moved CO's and O's energies by 0.06 eV on average (2%), and by 0.13 at most.", "notes": ["θ-TaN has the structure of WC, and isn't the usual hexagonal phase, ε. Barrier films are mostly cubic or amorphous.", "The energies here count from a higher, metastable form."], "adsorption_energy_eV": {"r²SCAN+rVV10": -1.3, "rev-vdW-DF2": -1.04, "vdW-DF2": -0.73}, "agreement": "The 3 functionals agree on the sign. They span 0.57 eV, or 44% of r²SCAN+rVV10's value.", "lower_product_from_another_start": {"about": "So in r²SCAN+rVV10 the whole adsorbate is at best metastable. The barrier to this wasn't calculated and may be high, and other products may lie lower.", "binding": "It is split into C6H16N3Sn (bonded to the surface's Ta), C2H5N (bonded to the surface's Ta) and 3 × H (bonded to the surface's Ta). Within the adsorbate 1 Sn–N and 3 C–H bonds opened.", "energy_from_the_same_zero_eV": {"r²SCAN+rVV10": -8.6, "rev-vdW-DF2": -7.68, "vdW-DF2": -6.23}}, "log10_of_the_desorption_rate_per_s": {"about": "Only an estimate, which takes the binding energy for the barrier. Its prefactor of 1e16 per second is assumed, and could be off by two or three powers of ten. Each 0.1 eV of error in the energy is about another, and r²SCAN+rVV10 mostly binds too strongly, so the true rate is probably higher, and may lie outside the range. A reaction may come first.", "150 °C": {"r²SCAN+rVV10": 1, "range_over_the_functionals": [1, 7]}, "300 °C": {"r²SCAN+rVV10": 5, "range_over_the_functionals": [5, 10]}}, "in_r²SCAN+rVV10": {"geometry": {"about": "A bond here is a distance within 0.4 Å of the sum of two covalent radii, or 0.3 Å with H.", "binding": "4 of its H are each bonded to 1 Ta of the surface.", "bonds_to_the_surface": {"adsorbate H (which had bonds to 1 C) to surface Ta (which had 3 N among its neighbours)": {"ang": [2.23, 2.26, 2.26, 2.27], "bond_index_ICOBI": [0.09, 0.08, 0.08, 0.08]}}, "height_of_its_lowest_C_over_the_outermost_Ta_ang": 3.19, "its_most_changed_bonds_free_and_adsorbed_ang": {"C–H": [[1.102, 1.144], [1.102, 1.137], [1.102, 1.135], [1.102, 1.134]], "Sn–N": [[2.033, 2.064], [2.033, 2.015], [2.033, 2.048], [2.033, 2.025]], "C–N": [[1.451, 1.427], [1.451, 1.43], [1.45, 1.43], [1.451, 1.431]]}, "largest_move_in_the_slab_but_for_H_ang": {"Ta": 0.03}, "shortest_distance_to_its_periodic_images_ang": 3.63}, "parts_of_the_energy_eV": {"straining_the_slab": 0.04, "straining_the_adsorbate": 0.29, "between_its_periodic_images_without_the_slab": -0.06, "joining_the_two_in_those_shapes": -1.57}, "rVV10's_term_within_the_whole_eV": -0.87, "bader_charges_e": {"net_on_the_adsorbate's_atoms": -0.07, "at_its_closest_bonds_before_and_after": {"adsorbate H (which had bonds to 1 C)": [-0.03, -0.1], "surface Ta (which had 3 N among its neighbours)": [0.79, 0.8]}}, "dipole_of_the_free_adsorbate_debye": 0.0, "work_function_clean_and_covered_eV": [5.23, 3.66], "d_band_centre_of_the_clean_site_from_the_fermi_level_eV": {"Ta": 1.42}, "structure": {"about": "In Å, from the slab's nearest atom, with z along the outward normal.", "cell_ang": [[10.15, 0.0, 0.0], [-5.075, 8.79, 0.0], [0.0, 0.0, 33.0]], "adsorbate": ["Sn -2.30 1.88 4.66", "C 0.25 2.61 3.26", "N -0.46 1.50 3.82", "C -0.22 0.26 3.16", "H -0.17 2.91 2.25", "H 1.31 2.38 3.10", "H 0.16 3.50 3.88", "H -0.71 -0.57 3.67", "H 0.85 0.05 3.06", "H -0.67 0.25 2.11", "C -2.65 3.57 7.13", "N -1.69 2.87 6.31", "C -0.52 2.44 7.04", "H -3.51 3.89 6.53", "H -2.19 4.47 7.56", "H -3.02 2.96 7.97", "H -0.77 1.78 7.89", "H 0.17 1.91 6.39", "H 0.01 3.31 7.45", "C -3.89 -0.59 3.92", "N -3.40 0.22 5.02", "C -3.01 -0.58 6.17", "H -4.79 -1.13 4.22", "H -4.14 0.03 3.06", "H -3.16 -1.34 3.56", "H -3.88 -1.14 6.55", "H -2.64 0.05 6.98", "H -2.23 -1.33 5.93", "C -4.78 2.94 3.24", "N -3.54 3.30 3.85", "C -2.91 4.44 3.26", "H -5.28 2.14 3.79", "H -4.64 2.53 2.19", "H -5.45 3.80 3.16", "H -2.06 4.78 3.85", "H -3.61 5.26 3.12", "H -2.47 4.21 2.24"], "nearest_atoms_of_the_slab": ["Ta 0.00 0.00 0.00", "Ta -2.55 4.41 -0.01", "Ta 0.01 2.93 -0.01", "Ta -5.08 2.93 0.00", "Ta -2.55 1.45 -0.04", "Ta -5.07 -0.01 -0.03", "Ta -2.55 -1.47 -0.03", "Ta 2.54 1.46 -0.04", "Ta -5.08 5.87 -0.04", "Ta 0.00 5.87 -0.04", "N -1.70 0.00 -1.50", "Ta 2.54 -1.46 -0.04", "Ta 2.54 4.40 -0.04", "N -4.23 1.47 -1.50"]}}, "as_the_other_functionals_relaxed_it": {"rev-vdW-DF2": {"lattice_longer_by_percent": 0.3, "binding": "1 of its H is bonded to 1 Ta of the surface.", "bond_from_its_H_to_Ta_ang": 2.29}, "vdW-DF2": {"lattice_longer_by_percent": 2.7, "binding": "Its H is near enough to the surface's Ta for a long or partial bond.", "distance_from_its_H_to_Ta_ang": 2.62}}, "orbital_levels_from_the_vacuum_eV": {"about": "An empty level within 1.2 eV of the vacuum is left out.", "r²SCAN+rVV10": {"free_adsorbate": {"highest_filled": -4.72}}}, "runs_below": "They are those on the slab with its adsorbate, and any that ran out of memory. The references' had like inputs, and are left out with their warnings. The first steps were stopped after six on purpose, which the DFT code can call a failure.", "run_times": ["run in the DFT code that needed more memory, 3 runs: 44 to 1,257 s each on 8 vCPUs (AMD EPYC).", "relaxations with a learned potential, and not DFT (121 atoms): 42 s on one shared H100.", "search for poses with the learned potential PET-MAD-S 1.6.0 and D3 (121 atoms): 1,602 s on 16 vCPUs (Intel Xeon).", "r²SCAN+rVV10 first steps from several poses in the DFT code, 5 runs (121 atoms): 347 to 2,333 s each on 8 vCPUs (AMD EPYC, Intel Xeon).", "r²SCAN+rVV10 relaxation, 5 runs (121 atoms): 893 to 4,921 s each on 8 vCPUs (AMD EPYC, Intel Xeon).", "r²SCAN+rVV10 single point (121 atoms): 618 s on 16 vCPUs (AMD EPYC).", "r²SCAN+rVV10 single point, 2 runs (121 atoms): 1,125 to 1,284 s each on 8 vCPUs (AMD EPYC).", "rev-vdW-DF2 relaxation, 2 runs (121 atoms): 1,260 to 1,379 s each on 8 vCPUs (Intel Xeon).", "rev-vdW-DF2 single point, 2 runs (121 atoms): 479 to 552 s each on 8 vCPUs (Intel Xeon).", "vdW-DF2 relaxation, 2 runs (121 atoms): 740 to 1,225 s each on 8 vCPUs (AMD EPYC).", "vdW-DF2 single point, 2 runs (121 atoms): 494 to 902 s each on 8 vCPUs (Intel Xeon)."]}